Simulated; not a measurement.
{"formula": "YbAl3AmO7", "space_group": "Cmm2", "property": "relaxed structure and formation energy", "method": {"name": "r²SCAN", "program": "dft", "known_error": "On compounds of Pa to Cm in our tests, with or without rVV10, it missed over 50 measured formation enthalpies by 0.07 to 0.08 eV per atom and 147 volumes by 2.2% on average."}, "notes": ["DFT took every step of the relaxation. No distortion of lower symmetry was looked for, except any that an order of spins or orbitals brings, so the crystal may be unstable against one.", "The values with spin–orbit coupling rest on a further run, with no atom moved and the spins started along c. All the others leave it out. With Pa to Cm we haven't tested the coupling's effect on the formation energy against measurement, and it can differ much between functionals and between programs.", "The hull is built from a list of measured and predicted phases of these elements, in the same method. Most of those were relaxed by a learned potential and then loosely by DFT, which in a few left the potential's cell as it was.", "In our tests the cohesive energies of Th to Cm missed by up to 1 eV per atom.", "The density takes Am's mass number as 243.", "The states at the Fermi level are averaged over about 0.1 eV.", "A label such as Al1 counts that element's sites, in the structure's order.", "Our list of phases has no other structure of this formula, so none was compared.", "Nearly all the compounds of Am from which the hull is built are copies of like elements' compounds, so a missing competing phase is likelier than usual.", "r²SCAN binds trivalent Yb too weakly, by about 0.6 eV for each Yb atom beyond its usual error, and divalent YbCl₂ by 0.4, in our tests against measurement. It also puts Yb's filled 4f levels too high, which narrows the gap of a compound of divalent Yb or closes it.", "A partly filled 5f shell has several states in r²SCAN, and a calculation can end in one that is up to 0.1 eV per atom above the lowest, with another gap and another ranking of the magnetic orders. In our tests against measurement, r²SCAN bound trivalent americium too weakly, by about 0.8 eV for each Am atom, and tetravalent by 0.4. So it can make americium divalent where it really isn't.", "The moments on americium are the spins alone, without the orbital moment. In trivalent americium, the usual kind, the orbital moment cancels the spin, so americium may really have no moment.", "Americium has no stable isotope, so this crystal is radioactive.", "r²SCAN can give a metal moments that are too large, or that the real one lacks, and can choose the wrong order."], "caution": "Some of these results are doubtful; see the notes after them.", "values": {"formation_energy_eV_per_atom": -3.323, "energy_above_hull_meV_per_atom": 0, "cohesive_energy_eV_per_atom": 6.24, "band_gap_eV": 0.0, "states_at_fermi_level_per_eV_per_atom": 0.87, "unenhanced_sommerfeld_coefficient_mJ_per_K2_per_mol_of_atoms": 2.05, "density_g_per_cm3": 6.56, "volume_Å3_per_atom": 12.85, "magnetic_order": "ferromagnetic", "kind_of_order_is_decided_in_this_method": false, "net_moment_μB_per_formula_unit": 6.0, "formation_energy_with_spin_orbit_eV_per_atom": -3.328, "band_gap_with_spin_orbit_eV": 0.0, "states_at_fermi_level_with_spin_orbit_per_eV_per_atom": 0.93, "dimensions_of_bonding": 3, "is_polar": true, "nearest_neighbours_Å": {"Al–O": 1.73, "Yb–O": 2.36, "Am–O": 2.47}, "neighbours": {"Yb": "8 O (6 at 2.36 to 2.46 and 2 at 2.94 Å)", "Al1, Al2 and Al3": "4 O at 1.73 to 1.77 Å [AlO₄ tetrahedron, angles 101 to 118°]", "Am": "8 O at 2.47 to 2.87 Å", "O1": "2 Al at 1.75 Å (126° apart) and 2 Yb at 2.40 Å", "O2": "2 Al at 1.74 Å (136° apart) and 2 Am at 2.52 Å", "O3": "1 Al at 1.73 Å, 1 Yb at 2.36 Å and 2 Am at 2.61 Å", "O4": "1 Al at 1.74 Å, 2 Yb at 2.46 Å and 1 Am at 2.51 Å", "O5": "2 Al at 1.75 and 1.76 Å (117° apart), 1 Am at 2.47 Å and 1 Yb at 2.94 Å", "O6": "2 Al at 1.76 and 1.77 Å (116° apart), 1 Yb at 2.39 Å and 1 Am at 2.87 Å"}, "shortest_distances_of_other_pairs_Å": {"Al–Al": 2.98, "Yb–Al": 3.09, "Al–Am": 3.18, "Yb–Yb": 3.46, "Am–Am": 3.59}, "lowest_mixture_of_other_formulas": [{"formula": "Al12AmO19", "space_group": "P6_3mc", "share_of_atoms": 0.429, "formation_energy_eV_per_atom": -3.285, "structure_is_by_analogy": true}, {"formula": "Yb2AlO4", "space_group": "I4/mmm", "share_of_atoms": 0.292, "formation_energy_eV_per_atom": -3.435, "structure_is_by_analogy": true}, {"formula": "Al2Am3O7", "space_group": "I4/mmm", "share_of_atoms": 0.277, "formation_energy_eV_per_atom": -3.251, "structure_is_by_analogy": true}, {"formula": "AmAl2", "space_group": "Fd-3m", "share_of_atoms": 0.002, "formation_energy_eV_per_atom": -0.477, "structure_is_by_analogy": true}], "energy_above_that_mixture_meV_per_atom": -8}, "structure": {"cell": {"a": 10.876, "b": 11.07, "c": 5.124}, "sites": [["Yb", "4d", 0.1591, 0, 0], ["Al", "4c", 0.25, 0.25, 0.4734], ["Al", "4d", 0.3517, 0, 0.443], ["Al", "4e", 0, 0.1405, 0.5215], ["Am", "4e", 0, 0.3378, 0.9716], ["O", "2a", 0, 0, 0.6765], ["O", "2b", 0, 0.5, 0.3158], ["O", "4d", 0.3503, 0, 0.7808], ["O", "4e", 0, 0.1336, 0.1827], ["O", "8f", 0.1244, 0.2143, 0.6708], ["O", "8f", 0.2173, 0.3769, 0.2795]], "relaxed_in": "r²SCAN", "before_relaxation": {"source": "a guess, made by putting other elements into another crystal's structure, with its cell estimated from like compounds, by learned potentials and a fit to DFT's volumes", "space_group": "Cmm2", "cell": {"a": 11.032, "b": 11.05, "c": 5.144}, "sites": [["Yb", "4d", 0.159, 0, 0], ["Al", "4c", 0.25, 0.25, 0.4784], ["Al", "4d", 0.3555, 0, 0.4395], ["Al", "4e", 0, 0.1439, 0.5231], ["Am", "4e", 0, 0.3382, 0.9669], ["O", "2a", 0, 0, 0.6668], ["O", "2b", 0, 0.5, 0.2876], ["O", "4d", 0.3661, 0, 0.7801], ["O", "4e", 0, 0.1481, 0.1839], ["O", "8f", 0.1226, 0.22, 0.679], ["O", "8f", 0.2135, 0.3755, 0.2814]]}}, "notes_on_the_results": {"notes": ["Through its 8 O, Yb shares a face with 1 Yb, edges with 3 Al and 4 Am, and corners with 7 Al. Through its 4 O, Al1 shares corners with 4 Yb, 4 Al (Al–O–Al 116 to 117°) and 4 Am. Through its 4 O, Al2 shares edges with 1 Yb and 2 Am, and corners with 1 Yb, 3 Al (Al–O–Al 116 to 136°) and 2 Am. Through its 4 O, Al3 shares edges with 2 Yb and 1 Am, and corners with 2 Yb, 3 Al (Al–O–Al 117 to 126°) and 1 Am. Through its 8 O, Am shares a face with 1 Am, edges with 4 Yb and 3 Al, and corners with 7 Al.", "The formation energy is relative to fcc Yb, fcc Al, distorted double hcp Am (antiferromagnetic in r²SCAN, unlike the real metal) and O₂ molecules.", "The relaxed crystal is itself among the listed phases, one built by analogy with a form of SrSmAl₃O₇.", "The magnetic order is undecided, since the lowest states are too close to rank with confidence.", "Any gap is under 0.05 eV. Its Fermi level lies less than 0.1 eV above a gap of about 0.3 eV, with 2 electrons between them for every 24 atoms, and less than 0.1 eV below a gap of about 0.9 eV, with 2 holes between them for every 24 atoms. r²SCAN puts the filled 5f levels of americium too high and the empty ones too low, which can close a gap, and then makes its magnetic order unreliable. Such salts are usually insulators, so the real crystal may well have a gap."]}, "run_times": {"relaxation_and_ground_state": ["r²SCAN single point (24 atoms, 32 k-points, spin-polarised): 12 min on 4 vCPUs (AMD EPYC).", "r²SCAN single point, 28 runs (spin-polarised): from 60 s (24 atoms, 120 k-points, light settings) to 37 min (48 atoms, 45 k-points, light settings) on 16 vCPUs, summing to 4.9 h.", "r²SCAN single point, 2 runs (48 atoms, 192 k-points, spin-polarised): 46 min to 2.7 h each on 32 vCPUs (Intel Xeon).", "r²SCAN relaxation, 2 runs (spin-polarised): 7.9 min (24 atoms, 128 k-points, 8 steps) and 37 min (48 atoms, 192 k-points, 4 steps) on 16 vCPUs (AMD EPYC).", "r²SCAN single point, with its SCF unconverged (48 atoms, 192 k-points, spin-polarised): 25 min on 16 vCPUs (AMD EPYC).", "r²SCAN single point with band energies, 2 runs (24 atoms, 384 k-points, spin-polarised): 3.9 min (bands at 136 k-points) and 4.1 min (bands at 9 k-points) on 16 vCPUs (AMD EPYC).", "r²SCAN single point with density of states (24 atoms, 64 k-points, 512-point k-mesh for the density of states, spin-polarised): 83 s on 16 vCPUs (AMD EPYC).", "r²SCAN+SOC single point with density of states (24 atoms, 64 k-points, 512-point k-mesh for the density of states): 21 min on 16 vCPUs (AMD EPYC).", "Together these used 216 vCPU-hours."]}}